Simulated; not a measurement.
{"step": "H in the O vacancy → the vacancy + H on a nearby anion, in a cell of charge +1", "site": "a vacancy of O", "place": "0.4 Å into the amorphous Al₂O₃ from interface 2, amorphous InGaZnO₄ over amorphous Al₂O₃", "stack": "amorphous Al₂O₃ on amorphous InGaZnO₄", "series": ["the reactions of one O vacancy (at O214, a vacancy of O) in a stack of amorphous Al₂O₃ on amorphous InGaZnO₄, by the reagent", "the step H in the O vacancy → the vacancy + H on a nearby anion, in a cell of charge +1, at the O vacancy of amorphous Al₂O₃ in a stack of amorphous Al₂O₃ on amorphous InGaZnO₄, by its depth at interface 2, amorphous InGaZnO₄ over amorphous Al₂O₃", "H in the O vacancy → the vacancy + H on a nearby anion, in a cell of charge +1, at the vacancy that O214 leaves in a stack of amorphous Al₂O₃ on amorphous InGa₃Zn₂O₈, and in stacks made from the same glass, by the channel's share of In among In and Ga"], "model": "The clean cell has 270 atoms and is 11.0 × 11.0 Å in the plane. It repeats 14 Å of amorphous InGaZnO₄ and 11 Å of amorphous Al₂O₃, with no vacuum. The periodic stack has 14 Å of amorphous InGaZnO₄ and 11 Å of amorphous Al₂O₃, with two abrupt interfaces and no hydrogen. Both glasses were melted and quenched together, with walls to keep their cations from mixing, on the learned potential NEP89, and then annealed on the learned potential PET-MAD, while a restraint kept the layers from polarising along the normal. This one was chosen from 8 that r²SCAN relaxed, by their energies, gaps, built-in fields and odd coordinations. r²SCAN aged it by keeping whichever of 630 local disturbances lowered it, and relaxed its atoms and its period at a fixed area. The disorder of so small a cell leaves a built-in field of about 0.4 V/nm in the amorphous InGaZnO₄, in r²SCAN. It is one model of many possible local structures.", "method": "Plane-wave PAW DFT in our DFT code, with waves that fade out about a cutoff of 510 eV and end at 561, the one k-point (¼, ¼, ¼) and 0.01 eV of Gaussian smearing. A model of springs sketched routes for this step, with its possible partners and the sides from which they meet. A learned potential followed those, and proposed 4 routes. The meta-GGA r²SCAN took a single point at each one's top, and relaxed the ends of each, with all atoms free in a fixed lattice. It ran a climbing-image nudged elastic band of five inner images on 1 of them. The screened hybrid HSE06 then relaxed that route's ends and band again. The values in the double range-separated hybrid HISS are single points on HSE06's structures. A charge's periodic images are removed by this study's own solution of Komsa and Pasquarello's model for layered dielectrics. A band edge is the bulk's in the same functional, lined up by the potential in its layer. Every functional's start, top and end were solved with a search for lower electronic states. This is one step at one site of one model, and another mechanism can be lower. The energies have no vibrations, tunnelling or temperature.", "known_errors": "Against 10 measured activation energies of H₂'s reaction with dangling bonds and of the H's loss, with zero-point terms, HSE06 was 0.35 eV off on average (16% of their size). That missed our marks, but beat predicting no change between like cases. The others' mean misses were: HISS 0.36 eV (17%), r²SCAN 0.39 eV (18%). At the Si and Ge of a channel, its barriers counted from H₂ in the gas were on average 0.33 eV too low (21%), and its energies to free an H atom 0.48 eV too high (18%). Some of the measured barriers count from H₂ dissolved in the oxide, which could move that first error by 0.1 eV (6%) either way. Those are all in Si, SiGe, SiC or SiO₂, and no other material's, passivant's or step's energy was checked. In 162 cases drawn at random, a wider search from another seed found a top over 0.1 eV lower in r²SCAN for 11, by up to 1.05 eV (65% of its barrier). In 124 cases, VASP's r²SCAN barrier on the same structures differed by 0.01 eV on average (0.9%).", "notes": ["In r²SCAN another route's end, with the products placed otherwise, lies 0.77 eV under this one's, so the barrier from there is that much higher."], "conventions": "The reaction energy is the end's less the start's. Each is this route's own local minimum, with the reactants or the products side by side, and their lowest form can lie well under it. Atoms keep their numbers in the clean stack, but for added ones and the site's own H, which follow those, and z runs across the layers. Each near atom is given in one periodic image, so a bond may cross the cell's edge. An IAO charge is an atom's charge in our DFT code's intrinsic atomic orbitals. This thin cell's gap is wider than the bulk's, so it can hold a carrier on atoms that it would leave in a thick layer.", "bonds_in_HSE06": {"broken": ["In28–O94", "Al177–H271"], "formed": ["O94–H271"]}, "barrier_eV": {"HSE06": 1.53, "HISS": 1.62, "r²SCAN": 1.58}, "reverse_barrier_eV": {"HSE06": 0.6, "HISS": 0.59, "r²SCAN": 0.52}, "reaction_energy_eV": {"HSE06": 0.93, "HISS": 1.03, "r²SCAN": 1.06}, "agreement_of_the_functionals": {"spread_of_the_barrier": "0.09 eV, or 6% of HSE06's barrier", "all_give_the_reaction_energy_one_sign": true}, "paths": {"HSE06": {"distance_along_it_angstrom": [0.0, 0.55, 1.23, 1.86, 2.43, 2.84, 3.28], "uncorrected_energy_eV": [0.0, 0.07, 0.39, 0.9, 1.53, 1.01, 0.92], "lengths_angstrom": {"In28–O94": [2.23, 2.34, 2.92, 3.17, 3.05, 3.03, 3.12], "In28–H271": [1.94, 1.89, 1.85, 1.81, 1.9, 2.15, 2.23], "O94–H271": [2.48, 2.44, 2.42, 2.04, 1.41, 1.01, 0.99], "Al148–H271": [2.67, 2.65, 2.64, 2.5, 2.31, 2.21, 2.24], "Al177–H271": [1.69, 1.7, 1.76, 2.07, 2.49, 2.73, 2.89]}}, "r²SCAN": {"distance_along_it_angstrom": [0.0, 0.53, 1.16, 1.76, 2.39, 2.9, 3.23], "uncorrected_energy_eV": [0.0, 0.06, 0.38, 0.87, 1.58, 1.09, 1.06], "lengths_angstrom": {"In28–O94": [2.23, 2.31, 2.8, 3.12, 3.04, 3.06, 3.12], "In28–H271": [1.94, 1.9, 1.85, 1.83, 1.9, 2.16, 2.21], "O94–H271": [2.5, 2.46, 2.4, 2.09, 1.42, 1.0, 1.0], "Al148–H271": [2.67, 2.64, 2.61, 2.5, 2.3, 2.23, 2.24], "Al177–H271": [1.7, 1.69, 1.73, 1.97, 2.47, 2.79, 2.92]}}}, "hydrogen's_vibrations_in_r²SCAN": {"moving_atoms_with_all_others_held": ["H271"], "harmonic_modes_per_cm": {"start": [760, 925, 1684], "top": ["1125i", 922, 1199], "end": [844, 1013, 2976]}, "zero_point_energy_to_add_eV": {"barrier": {"H": -0.077, "D": -0.055}, "reverse_barrier": {"H": -0.168, "D": -0.119}, "reaction_energy": {"H": 0.091, "D": 0.064}}}, "rates": {"about": "Estimates as (kT/h) exp(−barrier/kT), with any zero-point term above, and with no entropy or tunnelling. They are for atoms that already lie as at that end, so the supply of a reactant isn't in them. A barrier under 0.15 eV has none, nor has a path with no top between its ends, or an end that is held or that lies over a dip. The isotope ratio is from the harmonic partition functions of the modes above. An error of 0.1 eV is a factor of 18 at 125 °C, and of 6 at 400 °C.", "forward at 125 °C": {"log10_per_second": {"HSE06": -5.5, "HISS": -6.6, "r²SCAN": -6.1}, "spread_in_decades": 1.1, "rate_over_that_with_D_for_every_moving_H": 2.1}, "forward at 400 °C": {"log10_per_second": {"HSE06": 2.3, "HISS": 1.6, "r²SCAN": 1.9}, "spread_in_decades": 0.7, "rate_over_that_with_D_for_every_moving_H": 1.7}, "reverse at 125 °C": {"log10_per_second": {"HSE06": 7.5, "HISS": 7.6, "r²SCAN": 8.5}, "spread_in_decades": 1.0, "rate_over_that_with_D_for_every_moving_H": 4.3}, "reverse at 400 °C": {"log10_per_second": {"HSE06": 9.9, "HISS": 10.0, "r²SCAN": 10.5}, "spread_in_decades": 0.6, "rate_over_that_with_D_for_every_moving_H": 2.4}}, "electrons_in_HSE06": {"gap of amorphous InGaZnO₄, eV": 2.62, "start": {"iao_charges": {"H271": -0.26, "Al177": 1.26, "Al148": 1.29, "In28": 1.2, "In26": 1.21, "O94": -0.93}}, "top": {"iao_charges": {"H271": 0.08, "Al177": 1.26, "Al148": 1.31, "In28": 0.89, "In26": 1.2, "O94": -0.93}, "localised orbitals over the valence edge of amorphous InGaZnO₄": [{"eV": 0.88, "spin": "both", "filling": 1.0, "largest_shares": {"H271": 0.22, "O94": 0.22, "In28": 0.12, "O114": 0.07}}]}, "end": {"iao_charges": {"H271": 0.32, "Al177": 1.18, "Al148": 1.32, "In28": 0.7, "In26": 1.18, "O94": -0.82}, "localised orbitals over the valence edge of amorphous InGaZnO₄": [{"eV": 1.17, "spin": "both", "filling": 1.0, "largest_shares": {"In28": 0.25, "H271": 0.14, "Al177": 0.1, "O114": 0.1}}]}}, "ends_in_HSE06": {"start": [{"atom": "H271", "bonds_angstrom": {"Al177": 1.694, "In28": 1.942}, "bond_angles_degrees": [136.5]}, {"atom": "Al177", "bonds_angstrom": {"O222": 1.684, "H271": 1.694, "O194": 1.761, "O267": 1.766}, "bond_angles_degrees": [98.9, 99.4, 101.7, 108.6, 112.6, 131.3]}, {"atom": "Al148", "bonds_angstrom": {"O209": 1.759, "O197": 1.765, "O80": 1.822, "O94": 1.869}, "bond_angles_degrees": [86.8, 88.9, 98.5, 102.5, 142.4, 152.2]}, {"atom": "In28", "bonds_angstrom": {"H271": 1.942, "O114": 2.05, "O77": 2.115, "O76": 2.128, "O94": 2.225}}, {"atom": "In26", "bonds_angstrom": {"O80": 2.09, "O93": 2.121, "O69": 2.13, "O198": 2.137, "O76": 2.359}}, {"atom": "O94", "bonds_angstrom": {"Al148": 1.869, "Al155": 1.92, "Zn49": 2.037, "In28": 2.225}, "bond_angles_degrees": [87.5, 96.4, 101.0, 118.3, 118.8, 120.7]}], "end": [{"atom": "H271", "bonds_angstrom": {"O94": 0.986}}, {"atom": "Al177", "bonds_angstrom": {"O222": 1.695, "O194": 1.751, "O267": 1.763}, "bond_angles_degrees": [102.3, 115.5, 124.0]}, {"atom": "Al148", "bonds_angstrom": {"O209": 1.714, "O197": 1.756, "O80": 1.812, "O94": 1.869}, "bond_angles_degrees": [87.3, 88.3, 92.6, 108.1, 129.4, 156.2]}, {"atom": "In28", "bonds_angstrom": {"O114": 2.078, "O76": 2.169, "O77": 2.173}, "bond_angles_degrees": [84.3, 94.6, 132.3]}, {"atom": "In26", "bonds_angstrom": {"O80": 2.104, "O93": 2.127, "O198": 2.129, "O69": 2.144, "O76": 2.372}}, {"atom": "O94", "bonds_angstrom": {"H271": 0.986, "Al148": 1.869, "Al155": 1.943, "Zn49": 2.11}, "bond_angles_degrees": [91.0, 98.3, 99.9, 104.4, 107.6, 146.7]}]}, "near_atoms_in_HSE06_angstrom": {"start": {"H271": [-0.52, -1.24, -0.21], "O94": [0.88, 0.76, 0.22], "In28": [-0.97, 0.01, 1.2], "Al148": [2.0, -0.48, -0.62], "Al177": [-1.05, -1.55, -1.79], "O80": [2.02, -1.39, 0.96], "Zn49": [2.08, 0.59, 1.86], "O99": [-0.42, 2.35, -1.45], "O197": [1.45, -0.24, -2.28], "Al155": [1.04, 2.63, -0.15], "O267": [-1.27, -0.01, -2.62], "Al152": [0.28, 1.14, -2.73], "O114": [-2.77, 0.4, 0.3], "O88": [1.0, 2.79, 1.71], "O76": [-0.63, -1.59, 2.57], "O222": [-0.14, -2.91, -2.2], "In26": [0.76, -3.02, 1.31], "O77": [-1.5, 1.41, 2.7], "O194": [-2.73, -1.94, -1.45], "Ga15": [0.08, 2.2, 3.18], "O120": [2.78, 2.36, -0.61], "Al181": [-3.73, -0.87, -0.42], "O209": [3.69, -0.9, -0.84], "O93": [-1.23, -3.7, 1.01], "O69": [1.74, -4.03, -0.3], "In32": [4.32, -1.55, 1.12]}, "top, those over 0.1 Å from the start": {"H271": [0.0, 0.0, 0.0], "O94": [1.18, 0.77, -0.1], "In28": [-1.3, -0.24, 1.37], "Al148": [2.08, -0.63, -0.77], "Al177": [-1.04, -1.46, -1.73], "O80": [1.96, -1.44, 0.87], "Zn49": [2.0, 0.52, 1.74], "O197": [1.54, -0.26, -2.4], "Al155": [1.1, 2.64, -0.25], "O114": [-3.06, 0.33, 0.48], "O88": [0.9, 2.67, 1.61], "O76": [-0.76, -1.74, 2.75], "O222": [0.02, -2.72, -2.07], "O77": [-1.6, 1.32, 2.76], "O194": [-2.68, -1.94, -1.35], "Ga15": [0.01, 2.1, 3.12], "O120": [2.89, 2.62, -0.62], "Al181": [-3.84, -0.93, -0.42], "O209": [3.76, -1.05, -0.88]}, "end, those over 0.1 Å from the start": {"H271": [0.35, 0.48, -0.03], "O94": [1.26, 0.84, -0.14], "In28": [-1.27, -0.3, 1.28], "Al148": [2.09, -0.71, -0.79], "Al177": [-1.05, -1.47, -1.65], "O80": [1.94, -1.39, 0.89], "Zn49": [2.04, 0.49, 1.79], "O197": [1.54, -0.27, -2.4], "Al155": [1.12, 2.77, -0.27], "O114": [-3.1, 0.31, 0.5], "O88": [0.88, 2.68, 1.57], "O76": [-0.75, -1.79, 2.76], "O222": [0.02, -2.73, -2.06], "O77": [-1.61, 1.28, 2.74], "Ga15": [-0.01, 2.09, 3.07], "O120": [2.89, 2.68, -0.62], "Al181": [-3.85, -0.93, -0.42], "O209": [3.76, -1.1, -0.88]}}, "run_times": ["r²SCAN relaxation in our DFT code (270 atoms): 71 s on 16 vCPUs (AMD EPYC).", "r²SCAN single point with a search for lower states in our DFT code, 4 runs (270 atoms): 135 to 178 s each on 16 vCPUs (AMD EPYC).", "sketches of the reaction's routes from a model of springs: 5 s on 2 vCPUs (AMD EPYC).", "searches for saddles and their ends with a learned potential, and not DFT (270 atoms): 50 s on one shared H100.", "r²SCAN single point in our DFT code, 4 runs (270 atoms): 44 to 54 s each on 16 vCPUs (AMD EPYC).", "r²SCAN relaxation of a reaction's end in our DFT code, 8 runs (270 atoms): 95 to 248 s each on 16 vCPUs (AMD EPYC, Intel Xeon).", "r²SCAN elastic band in our DFT code (270 atoms): 623 s on 16 vCPUs (AMD EPYC).", "HSE06 relaxation in our DFT code (270 atoms): 19 s on one H200.", "HSE06 single point with a search for lower states in our DFT code, 3 runs (270 atoms): 35 to 39 s each on one H200.", "HSE06 relaxation of a reaction's end in our DFT code, 2 runs (270 atoms): 18 to 23 s each on one H200.", "HSE06 elastic band in our DFT code (270 atoms): 102 s on one H200.", "HSE06 single point with a search for lower states in our DFT code (270 atoms): 41 s on one H100.", "HISS single point with a search for lower states in our DFT code, 3 runs (270 atoms): 53 to 61 s each on one H200.", "HISS single point with a search for lower states in our DFT code (270 atoms): 63 s on one H100.", "r²SCAN displacements of hydrogen in our DFT code, 3 runs (270 atoms): 134 to 147 s each on 16 vCPUs (AMD EPYC)."]}